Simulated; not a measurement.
{"formula": "CsRb14Tl27", "space_group": "P-62m", "property": "Bader charges", "method": {"name": "r²SCAN, with Bader's analysis of the density", "program": "our DFT code", "known_error": "In our tests on over 100 crystals, our DFT code's and VASP's mean charges of an element differed by 0.01 e in the median, and by about 0.3 e at most, in perchlorates, where our DFT code's match a calculation with all the electrons."}, "notes": ["Sites are numbered by element in the order of the structure's list, and are given only where an element's atoms differ by 0.05 e or more.", "A Bader charge is not an oxidation state: in a salt it's usually smaller, and in an alloy it also counts how the atoms share the space.", "Our own script averages the atoms' charges, and gives any maximum of the density on a bond between two like atoms of a non-metal or metalloid to those atoms.", "Electrons between the atoms, as in an electride, count as an atom's unless the density has a maximum there.", "The values leave out spin–orbit coupling."], "structure": {"cell": {"a": 10.451, "c": 17.793}, "sites": [["Cs", "1a", 0, 0, 0], ["Rb", "2d", "1/3", "2/3", 0.5], ["Rb", "6i", 0.2744, 0, 0.1856], ["Rb", "6i", 0.6131, 0, 0.3142], ["Tl", "2e", 0, 0, 0.3507], ["Tl", "3g", 0.7858, 0, 0.5], ["Tl", "4h", "1/3", "2/3", 0.1549], ["Tl", "6i", 0.2818, 0, 0.4088], ["Tl", "6i", 0.6216, 0, 0.1004], ["Tl", "6j", 0.1729, 0.4649, 0]], "relaxed_in": "r²SCAN", "starting_structure": "a calculated one from the Materials Project"}, "values": {"mean_charges_e": {"Cs": 0.65, "Rb": 0.7, "Tl": -0.39}, "charges_of_unlike_sites_e": {"Tl1": -0.54, "Tl2": -0.43, "Tl3": -0.45, "Tl4": -0.47, "Tl5": -0.36, "Tl6": -0.23}, "mean_basin_volumes_Å3": {"Cs": 46.4, "Rb": 35.3, "Tl": 42.3}}, "ground_state": {"method": "r²SCAN", "program": "our DFT code", "energy_above_hull_meV_per_atom": 0, "magnetic_order": "none"}, "run_times": {"this_property": ["Our DFT code, r²SCAN single point with Bader charges (42 atoms, 75 k-points): 53 s on 16 vCPUs (AMD EPYC)."]}}